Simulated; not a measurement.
{"formula": "Be2(BO3)F", "space_group": "R-3c", "property": "surface energy and band edges", "of": {"face": "(1 0 -1 10)", "termination": "half a plane of F, with O at 0.40 Å beneath it as cut"}, "method": {"name": "r²SCAN on a slab, with HSE06 for the band edges that are marked so", "program": "dft", "known_error": "In our tests on ten faces, ionisation energies were on average 0.4 eV off in HSE06 and 0.8 in r²SCAN, and up to 1.1 and 1.7 too low (MgO), and seven faces' affinities 0.3 and 0.4 eV off on average, and up to 0.9 and 1.2; the surface energy is untested."}, "notes": ["The cut parts groups that share a corner in the crystal, and leaves the bridging F on only one of them. Such a face may bond again in a way that wasn't found, and lie much lower.", "The band edges are the crystal's own, and leave out the face's states in the gap.", "The cut leaves half of one plane on each side, and a face that ends in a whole plane can have very different values.", "The cut breaks 5.9 Be–O (1.62 Å) and 3.0 Be–F (1.57 Å) bonds per nm², for the two new faces together.", "The slab is bare and stoichiometric. A learned potential (PET-OMat) chose its cut and starting positions, from which r²SCAN relaxed it, with its middle held. A reconstruction may have been missed.", "The remaining notes are on the crystal's structure and ground state.", "The gap in r²SCAN is typically 20 to 30% too narrow, by our tests."], "caution": "Some of these results are doubtful; see the notes after them.", "values": {"surface_energy_J_per_m2": 1.01, "ionisation_energy_eV": 9.28, "electron_affinity_eV": 2.4, "ionisation_energy_hse06_eV": 10.18, "electron_affinity_hse06_eV": 2.02, "gap_at_face_eV": 4.83, "filled_surface_states_above_valence_top_eV": 1.87, "empty_surface_states_below_conduction_bottom_eV": 0.18, "tensile_surface_stress_averaged_over_directions_N_per_m": -0.4, "outer_atoms_move_out_from_slab_middle_A": {"F": -0.1}}, "structure": {"cell": {"a": 4.438, "c": 24.951}, "sites": [["Be", "12c", 0, 0, 0.0629], ["B", "6a", 0, 0, 0.25], ["O", "18e", 0.3087, 0, 0.25], ["F", "6b", 0, 0, 0]], "relaxed_in": "r²SCAN", "starting_structure": "a measured one from the Crystallography Open Database", "slab": {"atoms": 112, "thickness_A": 16.7, "surface_cell": {"a": 4.44, "b": 15.27, "gamma": 90.0}}}, "ground_state": {"method": "r²SCAN", "program": "dft", "energy_above_hull_meV_per_atom": 0, "magnetic_order": "none"}, "notes_on_the_results": {"notes": ["The gap is wider than any in our tests, so the band edges may be off by more than in those."]}, "run_times": {"this_property": ["The learned potential PET-OMat, first guess at the structure, which DFT may not use (14 atoms): 10 s on 4 vCPUs (AMD EPYC).", "The learned potential PET-OMat, screening and relaxations of candidate slabs, 4 runs (at most 128 atoms): from 2.6 min (1 face) to 12 min (13 faces) on 16 vCPUs (AMD EPYC), summing to 24 min.", "r²SCAN relaxation in a fixed cell, 6 runs (cell with vacuum): from 21 s (84 atoms, 12 k-points, 5 steps) to 45 s (112 atoms, 8 k-points, 6 steps) on 16 vCPUs (AMD EPYC), summing to 2.7 min.", "r²SCAN single point, 10 runs: from 9 s (56 atoms, 6 k-points, cell with vacuum) to 2.3 min (84 atoms, 65 k-points, cell with vacuum) on 16 vCPUs (AMD EPYC), summing to 5.5 min.", "r²SCAN single point, 6 runs: from 6 s (14 atoms, 100 k-points) to 30 s (56 atoms, 6 k-points, cell with vacuum) on 4 vCPUs, summing to 98 s.", "r²SCAN single point with band energies, 3 runs (cell with vacuum): from 31 s (84 atoms, 15 k-points, bands at 21 k-points) to 80 s (112 atoms, 10 k-points, bands at 21 k-points) on 16 vCPUs (AMD EPYC), summing to 2.6 min.", "r²SCAN single point with band energies, 2 runs (14 atoms, bands at 1 k-point): 4 s (49 k-points) and 6 s (50 k-points) on 4 vCPUs.", "HSE06 single point, 4 runs: from 7 s (14 atoms, 49 k-points) to 45 s (70 atoms, 3 k-points, cell with vacuum) on 16 vCPUs (AMD EPYC), summing to 2.3 min.", "Together these used 10 vCPU-hours.", "These runs were for 4 cuts of its faces together."]}}